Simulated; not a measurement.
{"formula": "Cs2Se3", "space_group": "Cmc2_1", "property": "band gap under pressure", "method": {"name": "r²SCAN+rVV10, from cells of slightly less and more volume with the shape and atoms relaxed, at 0 K", "program": "dft", "known_error": "In our tests of r²SCAN on nine mostly stiff crystals without moments, the gap's dE/d ln V was on average 1.0 eV from the measured one and its dE/dP 7 meV per GPa, though a soft crystal's error per GPa can be many times that."}, "caution": "Some of these results are doubtful; see the notes after them.", "values": {"gap_slope_with_pressure_meV_per_GPa": -18.6, "gap_slope_with_log_volume_eV": 0.27, "least_direct_gap_slope_with_log_volume_eV": -0.03, "hydrostatic_bulk_modulus_GPa": 14.3}, "structure": {"cell": {"a": 7.907, "b": 11.497, "c": 8.147}, "sites": [["Cs", "4a", 0, 0.076, 0], ["Cs", "4a", 0, 0.4052, 0.2213], ["Se", "4a", 0, 0.2877, 0.6777], ["Se", "8b", 0.2375, 0.3328, 0.8463]], "relaxed_in": "r²SCAN+rVV10", "starting_structure": "a measured one from the Crystallography Open Database"}, "ground_state": {"method": "r²SCAN+rVV10", "program": "dft", "energy_above_hull_meV_per_atom": 0, "band_gap_eV": 1.02, "magnetic_order": "none"}, "notes_on_the_results": {"notes": ["With 2% less and more volume (steps of 0.02 in ln V), and the shape and atoms relaxed, the pressure changes by +0.30 and −0.27 GPa, which is a bulk modulus of 14.3 GPa. Each 1% of volume changes a by 0.35%, b by 0.20% and c by 0.46%.", "The r²SCAN+rVV10 gap changes by −5 meV when squeezed and by +5 meV when stretched, so dE/d ln V is 0.27 eV and dE/dP is −18.6 meV per GPa.", "The least direct gap changes by +1 meV when squeezed and by 0 meV when stretched, so its dE/d ln V is −0.03 eV and its dE/dP is 2.1 meV per GPa.", "A slope of under 1 eV in the volume is within the method's error, so even its sign is unsure.", "The remaining notes are on the crystal's structure and ground state.", "At its size, the gap in r²SCAN+rVV10 is typically 20 to 40% too narrow, by our tests, and can be under half the real one."]}, "run_times": {"this_property": ["r²SCAN+rVV10 relaxation in a fixed cell, 8 runs (10 atoms, 128 k-points): from 17 s (3 steps) to 36 s (5 steps) on 16 vCPUs (AMD EPYC), summing to 3.6 min.", "r²SCAN+rVV10 single point with band energies, 3 runs (10 atoms, 36 k-points): from 22 s to 31 s (both of those: bands at 29 k-points) on 4 vCPUs (AMD EPYC), summing to 76 s.", "Together these used 62 vCPU-minutes."]}}